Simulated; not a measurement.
{"formula": "ZrP2", "space_group": "Pnma", "property": "surface energy and work function", "of": {"face": "(1 0 0)", "termination": "2 P, with Zr at 0.76 Å beneath it as cut"}, "method": {"name": "r²SCAN on a slab", "program": "dft", "known_error": "In our r²SCAN tests, work functions were 0.2 eV too low on average and up to 0.7 (37 faces of 16 crystals), and five elements' mean surface energies within 21% of measurement; compounds' are untested."}, "notes": ["The surface stress is rough: in our test on one face of a metal, it went from 0.8 to 1.9 N/m with the mesh and the thickness.", "The cut breaks 19.3 Zr–P (2.71 to 2.76 Å) and 6.4 P–P (2.36 Å) bonds per nm², for the two new faces together.", "The slab is bare and stoichiometric. A learned potential (PET-OMat) chose its cut and starting positions, from which r²SCAN relaxed it. A reconstruction may have been missed, and no other thickness was tried."], "caution": "Some of these results are doubtful; see the notes after them.", "values": {"surface_energy_J_per_m2": 1.32, "work_function_eV": 4.32, "tensile_surface_stress_averaged_over_directions_N_per_m": 0.7, "outer_atoms_move_out_from_slab_middle_A": {"P": {"least": -0.18, "greatest": 0.08}}}, "structure": {"cell": {"a": 6.516, "b": 3.526, "c": 8.794}, "sites": [["Zr", "4c", 0.2186, 0.25, 0.1623], ["P", "4c", 0.097, 0.25, 0.8545], ["P", "4c", 0.108, 0.25, 0.4606]], "relaxed_in": "r²SCAN", "starting_structure": "a measured one from the Crystallography Open Database", "slab": {"atoms": 24, "thickness_A": 13.0, "surface_cell": {"a": 3.53, "b": 8.79, "gamma": 90.0}}}, "ground_state": {"method": "r²SCAN", "program": "dft", "energy_above_hull_meV_per_atom": 0, "magnetic_order": "none"}, "notes_on_the_results": {"notes": ["Relaxing moves P atoms by up to 1.8 Å, so the values are of a face that has rearranged, and may no longer end as it was cut."]}, "run_times": {"this_property": ["The learned potential PET-OMat, first guess at the structure, which DFT may not use (12 atoms): 9 s on 4 vCPUs (AMD EPYC).", "The learned potential PET-OMat, screening and relaxations of candidate slabs, 3 runs (at most 112 atoms): from 41 s (1 face) to 3.9 min (14 faces) on 16 vCPUs (Intel Xeon), summing to 5.5 min.", "r²SCAN relaxation in a fixed cell, 3 runs (cell with vacuum): from 39 s (24 atoms, 55 k-points, 7 steps) to 68 s (60 atoms, 20 k-points, 6 steps) on 16 vCPUs (AMD EPYC), summing to 2.6 min.", "r²SCAN single point, 6 runs: from 13 s (12 atoms, 1,120 k-points) to 60 s (60 atoms, 42 k-points, cell with vacuum) on 16 vCPUs (AMD EPYC), summing to 2.9 min.", "Together these used 3.0 vCPU-hours.", "These runs were for 3 cuts of its faces together."]}}